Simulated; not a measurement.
{"film": "organosilicate glass (SiCOH) with one methyl group to each Si", "guest": "Cu", "charge": "+1", "method": "Plane-wave PAW DFT in our DFT code, at Γ, in fixed periodic cells with one added atom of the guest. Many starts were proposed by a learned potential, and r²SCAN found every structure here, with a cutoff of 330 eV, coarse grids and a held total spin. Energies are single points at those structures, with a free spin and the program's search for lower electronic states, in r²SCAN, r²SCAN+rVV10 and PBEsol at 570 eV, and in HSE06 and DD-PBE0 at 510 eV. (The cutoffs are smooth, and the program's warnings quote their upper ends, 10% higher.) Another method may prefer another site, spin or path than r²SCAN's. DD-PBE0 is PBE0 with 1/ε∞ of exact exchange, here 0.47. A full shell with a wide gap was tested for a magnetic state only in r²SCAN. There is no spin–orbit coupling, and no thermal or zero-point term. A cell's highest filled and lowest empty Kohn–Sham levels are given where they lie at the guest, shifted for its images, which can put them outside the gap.", "cells": "The film is modelled by 5 periodic cells, with no surface, which were chosen from 12 for a low energy and a wide gap. Each was built from chosen groups, with no dangling bond, by Wooten, Winer and Weaire's bond switching on our own rough springs, at a chosen 1.3 g/cm³, so its chemistry is assumed, and a deposited film has more defects. The learned potential PET-MAD-S 1.6 then relaxed each, with or without a brief anneal, and kept whichever of 70 or more local disturbances lowered it, and r²SCAN+rVV10 relaxed it to zero stress. This record uses 3 of them.", "check_against_measurements": "This film and charge haven't been checked. In the method's main check, which it missed, singly charged ions' barriers in SiO₂ and As₂Se₃ were about a quarter too low. Six looser comparisons were from 56% too low to 31% too high, and four disputed or doubtful measurements were missed by factors of 2 to 9.", "known_errors": "Cells' barriers scatter by a median 21% of their mean. A missed chain leaves a barrier too high, and a missed site too low. Searched twice as hard from another seed, 11 barriers under 2.8 eV moved by a mean of 7% (37% at worst). Higher ones are usually too high: 11 moved by a mean of 12% (39% at worst), mostly downwards. The RPA, at r²SCAN's structures, differed from 113 full shells' barriers by a mean of 4%, and VASP's r²SCAN from 14 barriers by 1%. In cells four times as large, 9 barriers at charge +1 moved by a mean of 1.4%, and 3 other saddles weren't found again. Real films have rarer and deeper traps, and other defects, than a few small cells do.", "film_alone": {"atoms_in_a_cell": {"Si": 22, "C": 22, "O": 33, "H": 66}, "density_g_per_cm3": 1.5, "r²SCAN_permittivity_at_Γ_as_a_median_of_three_cells": {"static": 3.07, "optical": 2.14}, "gap_at_Γ_eV": {"r²SCAN": 6.06, "r²SCAN+rVV10": 5.91, "PBEsol": 5.47, "HSE06": 6.88, "DD-PBE0": 9.55}}, "definitions": "A cell's barrier is the highest top on the lowest chain of hops found that takes the guest from its lowest site to a site at least 10 Å away, and counts from the lowest site. The search, in r²SCAN, pulled the guest from the low sites in many directions, ran elastic bands between some of them, converged the saddles that mattered, and relaxed to both sides of each. The other methods were run only at the first site and r²SCAN's one or two highest tops, so they can miss their own highest. It's that atom's own barrier, with no field and no other defect. The charge is the whole cell's, and the barrier has no correction for its images. The film's strain energy is that of its atoms as they stand, with the guest taken away, over the untouched film. Its lasting change compares the last site with the first, each emptied and relaxed. Two of the film's atoms count as bonded up to 0.33 Å over their covalent radii's sum, unless both are Si, Ge, B or P and they share two or more N, O or C neighbours. A bond is listed as broken or made only if their distance also changes by over 0.5 Å, and a metal's contacts with metals, Si or Ge aren't listed.", "this_charge's_mean_energy_over_the_stablest_at_mid-gap_eV": {"r²SCAN": 0.0, "HSE06": 0.0}, "mean_barrier_eV": {"r²SCAN": 0.96, "r²SCAN+rVV10": 0.99, "PBEsol": 0.93, "HSE06": 0.84, "DD-PBE0": 0.81}, "methods_spread_percent_of_r²SCAN's": 19, "methods_agree_on_the_cells'_order": true, "rates": {"about": "log₁₀ of the rate a second of such a move, from each method's mean barrier, with an assumed prefactor of 10¹³ a second, no field, and the film and the charge unchanged. An error of 0.2 eV is 1.5 powers of ten at 400 °C.", "100 °C": {"r²SCAN": 0.0, "r²SCAN+rVV10": -0.4, "PBEsol": 0.4, "HSE06": 1.7, "DD-PBE0": 2.1, "r²SCAN's_slowest_and_fastest_cells": [-4.4, 3.4]}, "400 °C": {"r²SCAN": 5.8, "r²SCAN+rVV10": 5.6, "PBEsol": 6.0, "HSE06": 6.7, "DD-PBE0": 6.9, "r²SCAN's_slowest_and_fastest_cells": [3.3, 7.7]}}, "by_cell": {"cell 1": {"search": "103 pulls and 7 bands met 79 sites and 8 converged saddles, in 6,315 force calls, of which the last 4,717 gained little or nothing.", "barrier_eV": {"r²SCAN+rVV10": 1.33, "PBEsol": 1.26, "HSE06": 1.14, "DD-PBE0": 1.07, "RPA on r²SCAN's orbitals, at Γ only, with a screening cutoff of 400 eV": 1.33}, "r²SCAN": {"lowest_site": {"film's_bonds_changed": "none", "neighbours_Å": "O 1.95, O 1.97, O 2.37", "guest's_Bader_charge_e": 0.74, "cell's_moment_μB": 0, "highest_filled_level": {"over_the_film's_valence_edge_eV": 1.05, "share_on_the_guest": 0.86}, "film's_strain_energy_eV": 0.48, "atoms_within_3.6_Å_of_the_guest_xyz": "O -1.24 -0.06 1.50; O 1.69 0.36 -0.95; O -0.92 -1.26 -1.79; O 1.08 0.54 2.48; O 0.10 2.15 -1.96; O 2.32 -1.78 0.42; Si 2.94 -0.38 -0.12; Si -0.48 0.52 2.89; O -2.26 0.98 -1.72; Si -2.44 -0.63 -1.68; Si 1.66 1.78 -1.85; Si -2.64 -0.98 1.36; O 0.10 -3.07 0.87; O -3.03 -1.01 -0.21; Si 1.46 -3.10 -0.03; O 1.08 -2.94 -1.60; Si -0.03 -2.36 -2.63; O 3.32 0.55 1.15; Si -1.49 2.27 -2.32"}, "highest_top": {"distance_from_the_lowest_site_Å": 7.7, "film's_bonds_changed_since_then": "none", "neighbours_Å": "H 1.86, H 1.95, O 2.12, H 2.22, O 2.42", "guest's_Bader_charge_e": 0.73, "cell's_moment_μB": 0, "highest_filled_level": {"over_the_film's_valence_edge_eV": 0.03, "share_on_the_guest": 0.88}, "lowest_empty_level": {"over_the_film's_valence_edge_eV": 3.54, "share_on_the_guest": 0.39}, "film's_strain_energy_eV": 0.72}, "hops": [{"top_eV": 0.58, "top_is": "the highest point of a pull or a band, as no saddle converged", "neighbours_at_the_top_Å": "O 2.09, O 2.10, O 2.19, O 2.47", "next_site_eV": 0.0, "neighbours_there_Å": "O 1.95, O 1.97, O 2.38", "guest_moves_Å": 0.0, "film's_largest_move_Å": 1.8, "lesser_sites_passed": 2}, {"top_eV": 1.07, "top_is": "the highest point of a pull or a band, as no saddle converged", "neighbours_at_the_top_Å": "O 1.94, O 2.19", "next_site_eV": 0.63, "neighbours_there_Å": "H 1.78, O 2.05, O 2.08, Si 2.73", "guest_moves_Å": 2.5, "film's_largest_move_Å": 0.7}, {"top_eV": 1.11, "top_is": "the highest point of a pull or a band, as no saddle converged", "neighbours_at_the_top_Å": "O 1.91, O 1.92, O 2.54", "next_site_eV": 0.24, "neighbours_there_Å": "O 1.88, O 1.90", "guest_moves_Å": 2.7, "film's_largest_move_Å": 0.8}, {"top_eV": 1.06, "top_is": "the highest point of a pull or a band, as no saddle converged", "neighbours_at_the_top_Å": "O 1.93, O 2.03, O 2.51", "next_site_eV": 0.4, "neighbours_there_Å": "H 1.81, H 2.01, O 2.18, O 2.19, O 2.32, O 2.36", "guest_moves_Å": 1.4, "film's_largest_move_Å": 1.3}, {"top_is": "the highest point of a pull or a band, as no saddle converged", "neighbours_at_the_top_Å": "H 1.86, H 1.95, O 2.12, H 2.22, O 2.42", "next_site_eV": 0.8, "neighbours_there_Å": "H 1.76, H 1.88, O 1.95, O 2.37", "guest_moves_Å": 3.8, "film's_largest_move_Å": 2.8, "lesser_sites_passed": 6}, {"top_eV": 1.14, "neighbours_at_the_top_Å": "H 1.75, H 1.82, H 1.86, O 2.56", "next_site_eV": 0.94, "neighbours_there_Å": "H 1.76, O 2.01, H 2.03, O 2.30", "guest_moves_Å": 3.0, "film's_largest_move_Å": 1.7, "lesser_sites_passed": 2}], "film's_bonds_changed_at_the_end": "none", "lasting_change_in_the_film_eV": 0.13}}, "cell 2": {"search": "102 pulls and 4 bands met 88 sites and 19 converged saddles, in 5,910 force calls, of which the last 4,160 gained little or nothing.", "barrier_eV": {"r²SCAN": 0.89, "r²SCAN+rVV10": 0.93, "PBEsol": 0.89, "HSE06": 0.71, "DD-PBE0": 0.67}, "r²SCAN": {"lowest_site": {"film's_bonds_changed": "none", "neighbours_Å": "O 1.90, O 1.90", "guest's_Bader_charge_e": 0.71, "cell's_moment_μB": 0, "highest_filled_level": {"over_the_film's_valence_edge_eV": -0.11, "share_on_the_guest": 0.83}, "film's_strain_energy_eV": 0.54, "atoms_within_3.6_Å_of_the_guest_xyz": "O -1.34 1.01 0.88; O 1.31 -0.78 -1.14; H 0.25 -0.79 2.31; H 2.24 0.57 1.19; H -2.02 -1.62 -0.48; Si 1.18 0.23 -2.49; O -0.41 0.18 -2.81; H 1.55 2.23 -1.04; C -2.53 -1.51 0.48; Si -2.85 0.25 0.94; H -1.92 -1.98 1.26; Si -1.09 2.69 0.97; H 0.64 -2.90 1.00; Si 2.09 -2.28 -0.91; H 2.09 -2.04 1.55; O 0.37 2.88 1.61; H -0.54 2.95 -1.43; C 1.83 1.89 -2.04; C 1.71 -2.77 0.83; C -0.16 -0.93 3.32; C 2.77 1.39 1.69; H -1.21 -0.65 3.30"}, "highest_top": {"distance_from_the_lowest_site_Å": 4.6, "film's_bonds_changed_since_then": "none", "neighbours_Å": "O 2.02, H 2.07, H 2.11", "guest's_Bader_charge_e": 0.71, "cell's_moment_μB": 0, "highest_filled_level": {"over_the_film's_valence_edge_eV": -0.01, "share_on_the_guest": 0.85}, "lowest_empty_level": {"over_the_film's_valence_edge_eV": 3.32, "share_on_the_guest": 0.41}, "film's_strain_energy_eV": 0.57, "atoms_within_3.6_Å_of_the_guest_xyz": "O 0.44 0.18 -1.96; H -1.45 -1.43 -0.35; H -0.70 1.48 1.33; H 0.84 2.10 0.52; H -0.65 -1.99 1.20; C -0.94 -2.26 0.17; C 0.27 2.01 1.46; H -0.06 -2.59 -0.39; H -2.24 1.18 -0.80; H 0.88 1.49 2.21; C -1.73 1.99 -1.34; Si -0.53 1.40 -2.61; H -1.32 2.70 -0.63; O 2.39 -1.54 -1.61; Si 1.69 -0.64 -2.76"}, "hops": [{"top_eV": 0.48, "neighbours_at_the_top_Å": "H 1.80, H 1.85, O 1.94, O 2.58", "next_site_eV": 0.27, "neighbours_there_Å": "O 1.93, O 1.94, H 2.17, O 2.58", "guest_moves_Å": 3.2, "film's_largest_move_Å": 1.9, "lesser_sites_passed": 2}, {"top_eV": 0.36, "neighbours_at_the_top_Å": "O 1.93, O 1.94, O 2.56", "next_site_eV": 0.27, "neighbours_there_Å": "O 1.93, O 1.94, H 2.19", "guest_moves_Å": 0.0, "film's_largest_move_Å": 1.8}, {"top_eV": 0.38, "neighbours_at_the_top_Å": "O 2.02, H 2.19, O 2.25, O 2.27, O 2.37", "next_site_eV": 0.27, "neighbours_there_Å": "O 2.04, O 2.07, O 2.08", "guest_moves_Å": 0.3, "film's_largest_move_Å": 1.6}, {"top_eV": 0.89, "neighbours_at_the_top_Å": "O 2.02, H 2.07, H 2.11", "next_site_eV": 0.25, "neighbours_there_Å": "H 1.85, O 1.89, H 2.04", "guest_moves_Å": 3.8, "film's_largest_move_Å": 0.6, "lesser_sites_passed": 2}, {"top_eV": 0.6, "top_is": "the highest point of a pull or a band, as no saddle converged", "neighbours_at_the_top_Å": "H 1.92, H 1.97, H 1.99, O 2.18", "next_site_eV": 0.43, "neighbours_there_Å": "H 1.80, H 1.84, O 2.02, H 2.04, H 2.04", "guest_moves_Å": 3.2, "film's_largest_move_Å": 0.6}, {"top_eV": 0.52, "neighbours_at_the_top_Å": "H 1.76, H 1.81, H 1.85, O 2.55", "next_site_eV": 0.27, "neighbours_there_Å": "H 1.74, H 1.89, H 2.05, H 2.16, O 2.17, O 2.30", "guest_moves_Å": 1.6, "film's_largest_move_Å": 1.2}], "film's_bonds_changed_at_the_end": "none", "lasting_change_in_the_film_eV": 0.0}}, "cell 3": {"search": "248 pulls and 6 bands met 125 sites and 26 converged saddles, in 10,622 force calls, of which the last 3,818 gained little or nothing.", "barrier_eV": {"r²SCAN": 0.71, "r²SCAN+rVV10": 0.71, "PBEsol": 0.63, "HSE06": 0.68, "DD-PBE0": 0.7}, "r²SCAN": {"lowest_site": {"film's_bonds_changed": "none", "neighbours_Å": "O 1.89, O 1.90, O 2.56", "guest's_Bader_charge_e": 0.72, "cell's_moment_μB": 0, "highest_filled_level": {"over_the_film's_valence_edge_eV": 0.57, "share_on_the_guest": 0.84}, "film's_strain_energy_eV": 0.59}, "highest_top": {"distance_from_the_lowest_site_Å": 3.6, "film's_bonds_changed_since_then": "none", "neighbours_Å": "H 1.79, O 1.98, H 2.00", "guest's_Bader_charge_e": 0.7, "cell's_moment_μB": 0, "highest_filled_level": {"over_the_film's_valence_edge_eV": -0.19, "share_on_the_guest": 0.81}, "film's_strain_energy_eV": 0.61, "atoms_within_3.6_Å_of_the_guest_xyz": "H -0.96 -0.64 1.37; O 0.43 1.64 -1.02; H -1.98 -0.24 -0.18; C -1.96 -0.65 0.85; H 1.61 -1.64 0.18; H 1.78 -0.36 1.46; C 2.28 -0.89 0.64; H -0.29 1.64 1.97; H 2.65 -0.19 -0.11; H -2.23 -1.70 0.79; Si -0.24 2.92 -0.17; C 0.07 2.61 1.62; Si 1.58 1.64 -2.26; O 1.62 0.11 -2.79; H -0.01 -2.50 -2.30; H 1.13 2.67 1.85; O -1.81 2.98 -0.55"}, "hops": [{"top_eV": 0.71, "neighbours_at_the_top_Å": "H 1.79, O 1.98, H 2.00", "next_site_eV": 0.47, "neighbours_there_Å": "H 1.80, O 1.91, H 2.03", "guest_moves_Å": 4.1, "film's_largest_move_Å": 0.9, "lesser_sites_passed": 4}, {"top_eV": 0.65, "neighbours_at_the_top_Å": "H 1.76, H 1.88, O 2.11, O 2.18", "next_site_eV": 0.41, "neighbours_there_Å": "O 1.92, O 1.93", "guest_moves_Å": 2.4, "film's_largest_move_Å": 2.6, "lesser_sites_passed": 2}, {"top_eV": 0.5, "neighbours_at_the_top_Å": "O 1.93, O 1.93", "next_site_eV": 0.42, "neighbours_there_Å": "O 1.92, O 1.93", "guest_moves_Å": 0.0, "film's_largest_move_Å": 1.8}, {"top_eV": 0.64, "neighbours_at_the_top_Å": "H 1.83, O 1.96, O 2.24", "next_site_eV": 0.17, "neighbours_there_Å": "O 1.90, O 1.92", "guest_moves_Å": 2.4, "film's_largest_move_Å": 1.3, "lesser_sites_passed": 2}, {"top_eV": 0.6, "neighbours_at_the_top_Å": "H 1.90, O 2.00, H 2.08", "next_site_eV": 0.41, "neighbours_there_Å": "H 1.74, H 1.84, O 1.92", "guest_moves_Å": 2.7, "film's_largest_move_Å": 1.4, "lesser_sites_passed": 1}], "film's_bonds_changed_at_the_end": "none", "lasting_change_in_the_film_eV": 0.0}}}, "doubts": ["Some of these results are doubtful; see the notes after them."], "notes_on_the_results": {"doubts": ["The highest top in cell 1 is the highest point of a pull or a band, as no saddle converged, so it's rough, and more often too high than too low."]}, "run_times": ["further relaxations at one charge, in r²SCAN at the searches' cutoff, in our DFT code, 3 runs (144 atoms): 57 to 74 s each on one H200.", "a stretch of the search for hops, in r²SCAN at the searches' cutoff, in our DFT code, 3 runs (144 atoms): 596 to 1,140 s each on one H200.", "bands that could complete a lower chain, in r²SCAN at the searches' cutoff, in our DFT code (144 atoms): 24 s on one H100.", "single points in r²SCAN, with the search for lower states, in our DFT code, 10 runs (143 to 144 atoms): 93 to 705 s each on 8 vCPUs (AMD EPYC, Intel Xeon).", "single points in r²SCAN, then r²SCAN+rVV10, then PBEsol, with the search for lower states, in our DFT code, 8 runs (144 atoms): 104 to 147 s each on 8 vCPUs (AMD EPYC, Intel Xeon).", "single points in HSE06, then DD-PBE0, with the search for lower states, in our DFT code, 8 runs (144 atoms): 15 to 22 s each on one H200.", "relaxations of the film with the guest taken out, in r²SCAN at the searches' cutoff, in our DFT code, 3 runs (143 atoms): 160 to 277 s each on 4 vCPUs (AMD EPYC).", "single point with r²SCAN, then the RPA, in our DFT code, 3 runs (144 atoms): 45 to 48 s each on one H200."]}